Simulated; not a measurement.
{"formula": "C34H32N4O8Zn2", "space_group": "P-1", "property": "one free layer's structure and bands, and the energy to peel it off the crystal", "method": {"name": "r²SCAN+rVV10, with HSE06 for the gap that is marked so", "program": "dft", "known_error": "In our tests its exfoliation energies lay within the wide scatter of measurements for three crystals and 35% under the one measurement for a fourth, the gaps of 11 monolayers were on average a fifth narrower than tunnelling spectra give on a substrate (which itself narrows them), and the ionisation energies of three dichalcogenides were within 0.15 eV of the usual values on a substrate, so that with the narrow gaps their affinities came out 0.4 to 0.6 eV too large, while wide-gap BN's ionisation energy was 1.5 eV too small. Those tests were all without HSE06."}, "notes": ["Energies are for each Å² that the layer has in the crystal.", "Here k is in the reciprocal vectors of the layer's cell.", "The layer's values leave out spin–orbit coupling.", "The shortest contact between the crystal's layers is H–H.", "The layer was relaxed with about 14 Å of vacuum between its images, keeping its symmetry, and wasn't tested for distortions or unstable vibrations.", "The space group and the ground state are the bulk crystal's, as are the sizes of the errors in the later notes, though their warnings about the method hold for the layer too.", "The remaining notes are on the crystal's structure and ground state.", "The gap in r²SCAN+rVV10 is typically 20 to 30% too narrow, by our tests."], "caution": "Some of these results are doubtful; see the notes after them.", "values": {"exfoliation_energy_meV_per_Å2": null, "exfoliation_energy_without_relaxing_the_layer_meV_per_Å2": 22.0, "layer_band_gap_eV": null, "layer_spacing_in_the_crystal_Å": 7.33, "shortest_contact_between_layers_Å": 2.04}, "structure": {"free_layer": {"layer_group_in_its_standard_setting": "p-1", "cell": {"a": 6.672, "b": 12.905, "gamma": 97.94}, "columns": ["element", "x", "y", "height_Å"], "atoms": [["N", 0.322, 0.6799, -2.013], ["N", 0.9696, 0.9071, -0.788], ["N", 0.0304, 0.093, 0.788], ["N", 0.678, 0.3201, 2.013], ["H", 0.1327, 0.3817, -6.455], ["H", 0.8786, 0.5063, -6.412], ["H", 0.2225, 0.6754, -5.295], ["H", 0.9713, 0.7901, -4.537], ["H", 0.2092, 0.2918, -4.383], ["H", 0.7127, 0.5396, -4.27], ["H", 0.4399, 0.6045, -3.576], ["H", 0.8473, 0.8923, -2.756], ["H", 0.1276, 0.2338, -2.279], ["H", 0.0544, 0.048, -1.854], ["H", 0.246, 0.966, -1.663], ["H", 0.7686, 0.7889, -1.621], ["H", 0.9365, 0.2776, -1.311], ["H", 0.7221, 0.9942, -0.72], ["H", 0.1835, 0.7572, -0.545], ["H", 0.304, 0.1249, -0.214], ["H", 0.696, 0.8751, 0.214], ["H", 0.8165, 0.2428, 0.545], ["H", 0.2779, 0.0058, 0.72], ["H", 0.0635, 0.7224, 1.311], ["H", 0.2314, 0.2111, 1.621], ["H", 0.754, 0.034, 1.663], ["H", 0.9456, 0.952, 1.854], ["H", 0.8724, 0.7662, 2.279], ["H", 0.1527, 0.1077, 2.756], ["H", 0.5601, 0.3955, 3.576], ["H", 0.2873, 0.4604, 4.27], ["H", 0.7908, 0.7082, 4.383], ["H", 0.0287, 0.2099, 4.537], ["H", 0.7775, 0.3246, 5.295], ["H", 0.1214, 0.4937, 6.412], ["H", 0.8673, 0.6183, 6.455], ["Zn", 0.4551, 0.5906, -0.683], ["Zn", 0.5449, 0.4094, 0.683], ["C", 0.0558, 0.3966, -5.534], ["C", 0.9145, 0.4661, -5.51], ["C", 0.0978, 0.3456, -4.367], ["C", 0.8203, 0.4842, -4.314], ["C", 0.2102, 0.6959, -4.253], ["C", 0.0705, 0.7591, -3.825], ["C", 0.3323, 0.6568, -3.315], ["C", 0.0013, 0.3612, -3.158], ["C", 0.8603, 0.433, -3.132], ["C", 0.0561, 0.7821, -2.474], ["C", 0.0643, 0.3034, -1.962], ["C", 0.899, 0.8442, -1.941], ["C", 0.743, 0.4581, -1.913], ["C", 0.1876, 0.7409, -1.605], ["C", 0.12, 0.9953, -1.155], ["C", 0.2251, 0.3679, -1.109], ["C", 0.8022, 0.9434, -0.076], ["C", 0.1978, 0.0566, 0.076], ["C", 0.7749, 0.6321, 1.109], ["C", 0.88, 0.0047, 1.155], ["C", 0.8124, 0.2591, 1.605], ["C", 0.257, 0.5419, 1.913], ["C", 0.101, 0.1558, 1.941], ["C", 0.9357, 0.6966, 1.962], ["C", 0.9439, 0.2179, 2.474], ["C", 0.1397, 0.567, 3.132], ["C", 0.9987, 0.6388, 3.158], ["C", 0.6677, 0.3432, 3.315], ["C", 0.9295, 0.2409, 3.825], ["C", 0.7898, 0.3041, 4.253], ["C", 0.1797, 0.5158, 4.314], ["C", 0.9022, 0.6544, 4.367], ["C", 0.0855, 0.5339, 5.51], ["C", 0.9442, 0.6034, 5.534], ["O", 0.6652, 0.5419, -1.956], ["O", 0.2559, 0.4648, -1.302], ["O", 0.7236, 0.3939, -0.954], ["O", 0.318, 0.3185, -0.276], ["O", 0.682, 0.6815, 0.276], ["O", 0.2764, 0.6061, 0.954], ["O", 0.7441, 0.5352, 1.302], ["O", 0.3348, 0.4581, 1.956]], "relaxed_in": "r²SCAN+rVV10"}, "bulk_crystal": {"cell": {"a": 7.748, "b": 10.185, "c": 10.252, "alpha": 91.76, "beta": 107.42, "gamma": 106.31}, "sites": [["N", "2i", 0.1339, 0.0297, 0.1364], ["N", "2i", 0.2737, 0.8369, 0.5912], ["H", "2i", 0.0378, 0.8202, 0.0494], ["H", "2i", 0.0425, 0.8669, 0.8188], ["H", "2i", 0.0533, 0.9191, 0.5625], ["H", "2i", 0.1176, 0.893, 0.2886], ["H", "2i", 0.1103, 0.5234, 0.0902], ["H", "2i", 0.156, 0.0457, 0.875], ["H", "2i", 0.1787, 0.0718, 0.3442], ["H", "2i", 0.1801, 0.6699, 0.9123], ["H", "2i", 0.2274, 0.2764, 0.8969], ["H", "2i", 0.2711, 0.9139, 0.0565], ["H", "2i", 0.2787, 0.3267, 0.2297], ["H", "2i", 0.2648, 0.1618, 0.6405], ["H", "2i", 0.383, 0.794, 0.2882], ["H", "2i", 0.4655, 0.4297, 0.37], ["H", "2i", 0.4845, 0.2285, 0.081], ["H", "2i", 0.4915, 0.2299, 0.3736], ["Zn", "2i", 0.1003, 0.6426, 0.5214], ["C", "2i", 0.054, 0.9527, 0.8912], ["C", "2i", 0.128, 0.9217, 0.0371], ["C", "2i", 0.2008, 0.997, 0.277], ["C", "2i", 0.2049, 0.4616, 0.3529], ["C", "2i", 0.2067, 0.9442, 0.5959], ["C", "2i", 0.2482, 0.4333, 0.6996], ["C", "2i", 0.2554, 0.5654, 0.09], ["C", "2i", 0.2946, 0.6497, -0.0077], ["C", "2i", 0.3252, 0.0779, 0.6393], ["C", "2i", 0.3411, 0.4313, 0.2851], ["C", "2i", 0.3741, 0.3207, 0.9021], ["C", "2i", 0.3984, 0.5318, 0.1902], ["C", "2i", 0.4085, 0.0097, 0.3214], ["C", "2i", 0.4132, 0.4087, 0.8057], ["C", "2i", 0.4614, 0.8599, 0.6324], ["C", "2i", 0.4791, 0.8984, 0.3195], ["C", "2i", 0.4818, 0.7069, -0.0042], ["O", "2i", 0.0797, 0.359, 0.3688], ["O", "2i", 0.1039, 0.3294, 0.6461], ["O", "2i", 0.2322, 0.5856, 0.395], ["O", "2i", 0.2624, 0.5542, 0.6698]], "relaxed_in": "r²SCAN+rVV10", "starting_structure": "a measured one from the Crystallography Open Database"}}, "ground_state": {"method": "r²SCAN+rVV10", "program": "dft", "energy_above_hull_meV_per_atom": 169, "magnetic_order": "none"}, "notes_on_the_results": {"notes": ["The state of the free layer is in doubt, since its cell was still changing at our limit on its steps. So the relaxed layer's figures are unreliable, and none is given as a value. Its structure is given as its runs left it.", "The layer changes its shape when it's freed, with atoms moving by up to 4.0 Å.", "In the search for a better stacking of the layers, at least one stacking formed or broke a bond as its atoms relaxed, and is counted as it was before that.", "The layer's gap comes out indirect, with its valence top at a point near k = (0.18, −0.19) and its conduction bottom at Γ, but by under 0.1 eV, too little for the method to settle.", "In HSE06, by the DFT code, at the same positions and without spin–orbit coupling, the layer's gap is 4.22 eV, direct or nearly so. The crystal's gap in HSE06 is 4.21 eV."]}, "run_times": {"this_property": ["r²SCAN+rVV10 single point, 8 runs (80 atoms): from 12 s (24 k-points) to 17 s (8 k-points, cell with vacuum) on 16 vCPUs (AMD EPYC), summing to 1.9 min.", "r²SCAN+rVV10 relaxation in a fixed cell, 13 runs (80 atoms): from 58 s (6 k-points, cell with vacuum, 13 steps) to 2.0 min (6 k-points, cell with vacuum, 19 steps) on 16 vCPUs (AMD EPYC), summing to 19 min.", "r²SCAN+rVV10 single point with band energies, 2 runs (80 atoms, 8 k-points, cell with vacuum): 47 s (bands at 28 k-points) and 48 s (bands at 29 k-points) on 16 vCPUs (AMD EPYC).", "HSE06 single point with band energies, 2 runs (80 atoms, bands at 2 k-points): 33 s (12 k-points) and 49 s (4 k-points, cell with vacuum) on 32 vCPUs (AMD EPYC).", "Together these used 6.6 vCPU-hours."]}}